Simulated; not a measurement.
{"formula": "C7H17NO2Si", "space_group": "P2_1", "property": "band gap", "method": {"name": "HSE06, without phonons or spin–orbit coupling, but for the values that name the coupling", "program": "dft", "known_error": "In our tests on crystals of molecules or rare-gas atoms, HSE06's gap was 2 to 4.6 eV narrower than our G₀W₀'s and 3.8 narrower than one measured band gap, though 0.3 above one edge of absorption."}, "notes": ["Coordinates of k are in the reciprocal axes of the conventional cell."], "structure": {"cell": {"a": 6.541, "b": 5.828, "c": 12.728, "beta": 101.8}, "sites": [["N", "2a", 0.2165, 0.0026, 0.462], ["H", "2a", -0.0112, 0.4041, 0.1842], ["H", "2a", 0.0554, 0.1265, 0.9121], ["H", "2a", 0.0806, 0.3775, 0.0631], ["H", "2a", 0.1008, 0.5464, 0.7061], ["H", "2a", 0.13, 0.2515, 0.7405], ["H", "2a", 0.1455, 0.9672, 0.5255], ["H", "2a", 0.1775, 0.3503, 0.616], ["H", "2a", 0.1702, 0.1686, 0.4348], ["H", "2a", 0.2329, 0.0201, 0.2446], ["H", "2a", 0.3164, 0.9155, 0.0447], ["H", "2a", 0.377, 1.0015, 0.4882], ["H", "2a", 0.3412, 0.978, 0.7198], ["H", "2a", 0.4472, 0.8994, 0.3325], ["H", "2a", 0.4282, 0.3686, 0.8802], ["H", "2a", 0.4543, 0.6657, 0.023], ["H", "2a", 0.4584, 0.3279, 0.3241], ["H", "2a", 0.4871, 0.7701, 0.8033], ["Si", "2a", 0.3132, 0.6319, 0.1897], ["C", "2a", 0.0577, 0.4978, 0.1257], ["C", "2a", 0.079, 0.3713, 0.675], ["C", "2a", 0.1502, 0.8299, 0.3734], ["C", "2a", 0.1936, 0.5904, 0.4254], ["C", "2a", 0.2866, 0.8643, 0.2902], ["C", "2a", 0.4244, 0.7843, 0.0845], ["C", "2a", 0.498, 0.907, 0.7458], ["O", "2a", 0.0632, 0.4328, 0.3918], ["O", "2a", 0.3558, 0.5689, 0.4957]], "relaxed_in": "r²SCAN+rVV10", "starting_structure": "a measured one from the Crystallography Open Database"}, "values": {"band_gap_eV": 6.53, "gap_type": "indirect", "valence_top_at": "zone-boundary point k = (0.5, 0.5, −0.5)", "conduction_bottom_at": "Γ", "least_direct_gap_eV": 6.56, "least_direct_gap_at": "Γ", "band_gap_with_spin_orbit_eV": 6.53}, "ground_state": {"method": "r²SCAN+rVV10", "program": "dft", "energy_above_hull_meV_per_atom": 185, "band_gap_eV": 5.32, "magnetic_order": "none"}, "notes_on_the_results": {"notes": ["Spin–orbit coupling doesn't change the gap in r²SCAN on this structure, and so is taken not to change HSE06's."]}, "run_times": {"this_property": ["HSE06 single point with band energies (56 atoms, 12 k-points, bands at 7 k-points): 34 s on 16 vCPUs (AMD EPYC).", "r²SCAN single point, 2 runs (56 atoms): 5 s (24 k-points) and 18 s (105 k-points) on 16 vCPUs (AMD EPYC).", "r²SCAN single point with band energies, 2 runs (56 atoms, 24 k-points): 8 s (bands at 18 k-points) and 27 s (bands at 77 k-points) on 16 vCPUs (AMD EPYC).", "r²SCAN+SOC single point with band energies (56 atoms, 24 k-points, with a search for the band edges over many further k-points): 72 s on 16 vCPUs (AMD EPYC).", "Together these used 44 vCPU-minutes.", "Of these, the runs added for a study of the band edges with spin–orbit coupling (methods run: r²SCAN, r²SCAN+SOC) used 35 vCPU-minutes.", "A calculation may also rest on runs that weren't added for it."]}}